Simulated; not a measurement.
{"formula": "RbBa2Cr2F11", "space_group": "I4/mmm", "property": "electric field gradients and quadrupole couplings", "method": {"name": "r²SCAN+U (U = 1 eV on Cr)", "program": "dft", "known_error": "In our tests on 74 crystals, none a known magnet or with a U, 83 quadrupole couplings lay typically 10% from the measured ones, but small ones can be far off, and in four salts with nearly degenerate d orbitals Fe's Mössbauer splittings were mostly 1.6 to 3 times too large."}, "notes": ["The gradients are for atoms at rest. Vzz is the tensor's principal value of largest size. A coupling is the size of eQVzz/h, for the isotope's tabulated quadrupole moment Q (Stone, IAEA, INDC(NDS)-0833, 2021). A site's number counts its element's sites in the structure's order.", "The gradients are those of the magnetic state, whose order, uneven filling of the orbitals or slight distortion can give a site a gradient or an asymmetry that the structure's symmetry forbids. Where it makes a site's atoms differ, the largest is given. An NQR line leaves out the hyperfine field of that order, which would split it.", "The remaining notes are on the crystal's structure and ground state.", "In our tests on five chlorides and bromides, the gap in r²SCAN with a U was up to 1.5 eV too narrow. We have tested no fluoride, whose gap may be several eV too narrow.", "r²SCAN+U can choose the wrong magnetic order, or give one to a crystal that really has none."], "structure": {"cell": {"a": 5.927, "c": 15.257}, "sites": [["Rb", "2a", 0, 0, 0], ["Ba", "4d", 0, 0.5, 0.25], ["Cr", "4e", 0, 0, 0.3756], ["F", "2b", 0, 0, 0.5], ["F", "4e", 0, 0, 0.2509], ["F", "16m", 0.2276, 0.2276, 0.368]], "relaxed_in": "r²SCAN+U (U = 1 eV on Cr)", "starting_structure": "a calculated one, made by putting other elements into a structure from the Materials Project or the Crystallography Open Database and relaxing it with the learned potential PET-OMat"}, "values": {"sites": {"Rb": {"Vzz_1e21_V_per_m2": -2.47, "asymmetry": 0.0, "Vzz_axis": "along c", "isotope": "87Rb", "quadrupole_coupling_size_MHz": 7.97, "highest_NQR_line_MHz": 3.99}, "Ba": {"Vzz_1e21_V_per_m2": -2.84, "asymmetry": 0.0, "isotope": "137Ba", "quadrupole_coupling_size_MHz": 16.2, "highest_NQR_line_MHz": 8.11}, "Cr": {"Vzz_1e21_V_per_m2": 0.8, "asymmetry": 0.0, "isotope": "53Cr", "quadrupole_coupling_size_MHz": 2.9, "highest_NQR_line_MHz": 1.45}, "F1": {"Vzz_1e21_V_per_m2": 12.8, "asymmetry": 0.0}, "F2": {"Vzz_1e21_V_per_m2": 6.15, "asymmetry": 0.0}, "F3": {"Vzz_1e21_V_per_m2": 6.7, "asymmetry": 0.02}}}, "ground_state": {"method": "r²SCAN+U", "program": "dft", "energy_above_hull_meV_per_atom": 1, "magnetic_order": "antiferromagnetic"}, "run_times": {"this_property": ["r²SCAN+U single point with electric field gradients (16 atoms, 147 k-points, spin-polarised): 75 s on 4 vCPUs (Intel Xeon)."]}}